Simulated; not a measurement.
{"formula": "AgVBr4", "space_group": "C2/c", "property": "refractive index and optical absorption", "method": {"name": "r²SCAN+U+rVV10 by independent particles, moved to HSE06's gap, without excitons, local fields, phonons or spin–orbit coupling", "program": "dft", "known_error": "We have no test on magnets, and in our tests on 54 other crystals with direct gaps over 1.2 eV, it missed the refractive index measured below the gap by 3% on average."}, "notes": ["HSE06 can hold up moments and open a false gap in a compound that is really a metal, as many with one d electron or a mixed valence are.", "The onsets share the error of HSE06's gap. In our tests on 44 magnetic insulators of 3d metals, HSE06 missed the measured gap, mostly an edge of absorption, by 0.7 eV on average, and was usually too wide.", "Coordinates of k are in the reciprocal axes of the conventional cell.", "The remaining notes are on the crystal's structure and ground state.", "In our tests on five chlorides and bromides, the gap in r²SCAN with a U was up to 1.5 eV too narrow.", "r²SCAN+U+rVV10 can choose the wrong magnetic order, or give one to a crystal that really has none."], "caution": "Some of these results are doubtful; see the notes after them.", "structure": {"cell": {"a": 7.565, "b": 15.877, "c": 6.462, "beta": 124.75}, "sites": [["Ag", "4e", 0, 0.1974, 0.25], ["V", "4e", 0, 0.9385, 0.25], ["Br", "8f", 0.2379, 0.1739, 0.7572], ["Br", "8f", 0.2362, 0.0517, 0.2365]], "relaxed_in": "r²SCAN+U+rVV10 (U = 1 eV on V)", "starting_structure": "a calculated one from the Alexandria database"}, "values": {"refractive_index_at_long_wavelengths": 2.24, "electronic_permittivity": 5.01, "refractive_index_at_589_nm": 2.74, "refractive_index_at_589_nm_by_polarisation": {"nearly perpendicular to the ab plane": 2.24, "at 9° from a": 2.6, "along b": 3.38}, "birefringence_at_long_wavelengths": 0.298, "birefringence_at_589_nm": 1.143, "abbe_number": null, "onset_of_direct_absorption_at_1_per_μm_eV": 2.01, "onset_above_band_gap_eV": 0.15, "onset_of_direct_absorption_at_10_per_μm_eV": 2.16, "direct_absorption_at_589_nm_per_μm": 6.5, "efficiency_of_an_ideal_solar_cell_0.5_μm_thick_by_direct_absorption_percent": 20.6}, "ground_state": {"method": "r²SCAN+U+rVV10", "program": "dft", "energy_above_hull_meV_per_atom": 40, "magnetic_order": "ferromagnetic"}, "notes_on_the_results": {"notes": ["Every transition is moved up by 1.01 eV, which makes the least direct gap 1.95 eV, as in HSE06. The band gap in HSE06 is 1.86 eV, and without phonons nothing is absorbed between the two.", "The transition across r²SCAN+U+rVV10's least direct gap, at a point near k = (0, 1, 0.38), is weak: its Kane energy 2|p|²/m is 0.02 eV, as a mean over polarisations. No transition at that point up to 3.0 eV higher has a mean Kane energy of 1 eV.", "Some polarisation reaches 1 per μm at 1.99 eV, and at 2.11 eV all of them do, a spread of 0.12 eV. The first polarisation lies along b and the last at 8° from a, 90° apart.", "Up to 9 eV, the mean ε₂, smoothed by 0.1 eV, has 5 peaks, of which the lowest in energy and the most prominent are 2.3 at 2.2 eV, 3.2 at 3.2 eV, 3.6 at 6.0 eV and 4.2 at 8.2 eV.", "Light of 589 nm lies above the direct gap, so the index there is the real part of a complex one, which we haven't tested and which can change fast with the wavelength. The mean index doesn't rise from 656 nm to 486, where it is 2.50 and 2.43, so it has no Abbe number.", "The mean indices, the absorption, its onsets and the efficiency are from n and k averaged over the three principal polarisations, whose permittivities are the eigenvalues of the complex tensor. The electronic permittivity is the mean of those eigenvalues in the static limit, and so needn't be the mean index squared. At 589 nm the three polarisations have indices of 2.24, 2.60 and 3.38, and coefficients 4πk/λ of 2.3, 1.0 and 16 per μm. The onsets that are given for single polarisations are for linear ones, which needn't be these. Where the polarisations differ much, a real film or powder can be far from their mean, depending on its grains' size and orientation.", "Sunlight (AM1.5G) offers 18.0 mA/cm² above the band gap of 1.86 eV, of which a film 500 nm thick on a mirror, with no reflection at its front, absorbs 14.4 by direct transitions. With only the radiative loss of a perfect absorber with that gap, a film's efficiency would be 20.6%. That is as uncertain as the absorption near the edge.", "The shift exceeds the gap that it corrects, so the strength of the absorption near the edge is uncertain. Where that absorption is strong, the index is uncertain too, even at long wavelengths. In a magnet one shift for all transitions is crude, and those within an ion's own shell, which colour many such crystals, are missing."]}, "run_times": {"this_property": ["HSE06 single point with band energies (12 atoms, 24 k-points, bands at 5 k-points, spin-polarised): 84 s on 16 vCPUs (Intel Xeon).", "r²SCAN+U+rVV10 single point with independent-particle optics (12 atoms, 128 k-points, 64-point k-mesh for the optics, 130 bands, k·p interpolation between the k-points, spin-polarised): 65 s on 16 vCPUs (Intel Xeon).", "r²SCAN+U+rVV10 single point with independent-particle optics (12 atoms, 128 k-points, 1 k-point for the optics, 29 empty bands, spin-polarised): 1.7 min on 16 vCPUs (Intel Xeon).", "Together these used 67 vCPU-minutes."]}}